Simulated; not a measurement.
{"formula": "CaTcO4Br", "space_group": "C2/m", "property": "orbital make-up of the electronic states", "method": {"name": "r²SCAN, with Löwdin's projections of the states", "program": "our DFT code", "known_error": "In our tests on 61 crystals, our DFT code and VASP agreed within 0.05 eV on a centre and 1 point on a share nine times in ten, but another choice of orbitals often changes a share by 10 to 60% of itself, and typically moves a centre by 0.1 eV, or by 0.3 for an early metal's d and 0.7 for a metal's p."}, "notes": ["Our DFT code projects the states on free atoms' orbitals, made orthogonal by Löwdin's method, and our own script averages over energy, so counts and shares are approximate.", "A shell's centre is the mean energy of the middle 80% of its filled states, over all its element's atoms, and its marks are the means around their 10% and 90% points. Its count includes its share of the bonds, so a formally empty shell has one too.", "What a shell has below the lowest energy that is counted, as in the 2s bands of N, O and F, is left out, so its count can be short.", "Energies are from the valence-band top, and states are counted down to −12 eV. A shell may have gaps between its marks, so its centre is a mean and needn't be a level. Weight in a distant band can pull a mark far out, and the centre too.", "The shares of the highest filled and the lowest empty state are means over any states that are degenerate with them. Those within 0.3 eV can differ, since a flatter band nearby can outweigh that state.", "The rest of the states lies in shells that aren't named, such as most elements' outer s, or in no orbital, as between the atoms. Most metals' empty p shells aren't projected on, so their neighbours' counts and shares take in part of that weight.", "The empty d shell of Ca is projected on for the shares, and not for the counts.", "The d shell of Ca is wide enough to take in part of the neighbours' states, so its weight in the filled states can be too high.", "These states are calculated without spin–orbit coupling, which would split Br 4p.", "The remaining notes are on the crystal's structure and ground state.", "The gap in r²SCAN is typically 20 to 30% too narrow, by our tests."], "caution": "The crystal's structure or ground state is in some doubt; see the notes after the results.", "structure": {"cell": {"a": 10.317, "b": 7.305, "c": 9.74, "beta": 117.48}, "sites": [["Ca", "4i", 0.1895, 0, 0.2033], ["Tc", "4i", 0.3759, 0, 0.6734], ["O", "4i", 0.2708, 0, 0.4765], ["O", "4i", 0.443, 0, 0.2827], ["O", "8j", 0.1627, 0.3099, 0.2502], ["Br", "4i", 0.117, 0, 0.8857]], "relaxed_in": "r²SCAN", "starting_structure": "a calculated one from the Alexandria database"}, "values": {"filled_shells": {"Tc 4d": {"electrons_per_atom": 4.2, "centre_eV": -5.91, "lower_mark_eV": -6.3, "upper_mark_eV": -5.6}, "O 2p": {"electrons_per_atom": 4.7, "centre_eV": -3.55, "lower_mark_eV": -6.1, "upper_mark_eV": -2.1}, "Br 4p": {"electrons_per_atom": 5.7, "centre_eV": -0.55, "lower_mark_eV": -1.1, "upper_mark_eV": -0.1}}, "shares_within_0.3_eV_of_the_valence_band_top_percent": {"Br 4p": 92, "Ca 3d": 3, "O 2p": 3, "Tc 4d": 1, "the rest": 1}, "shares_within_0.3_eV_of_the_conduction_band_bottom_percent": {"Tc 4d": 48, "O 2p": 45, "Ca 3d": 4, "Br 4p": 1, "the rest": 2}, "shares_of_the_highest_filled_state_percent": {"Br 4p": 98, "Ca 3d": 1}, "shares_of_the_lowest_empty_state_percent": {"Tc 4d": 48, "O 2p": 42, "Ca 3d": 7, "Br 4p": 1, "the rest": 2}}, "ground_state": {"method": "r²SCAN", "program": "our DFT code", "energy_above_hull_meV_per_atom": 3, "magnetic_order": "none"}, "notes_on_the_results": {"notes": ["The remaining notes are on the crystal's structure and ground state.", "The crystal's relaxation moved far from the starting structure."]}, "run_times": {"this_property": ["Our DFT code, r²SCAN single point with density of states, 2 runs (14 atoms, 5×5×5 k-mesh, 10×10×10 k-mesh for the density of states): 49 to 51 s each on 16 vCPUs (Intel Xeon).", "Of these, the runs added for the analysis of the shells (methods run: r²SCAN) used 13 vCPU-minutes.", "Of these, the runs added for the analysis of the band edges (methods run: r²SCAN) used 14 vCPU-minutes.", "A calculation may also rest on runs that weren't added for it."]}}